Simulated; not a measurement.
{"material": "amorphous ZrSiO₄", "defect": "Fe in place of Si", "method": "These results are calculated by density functional theory, in the hybrid HSE06 unless a key names another functional. The film is modelled by 6 periodic cells, with no surface, which were chosen from 8 for a low energy, a wide gap and few dangling bonds. First the learned potential PET-MAD-S 1.6 quenched them from the melt at about 70 K/ps, with springs to keep hot anions from pairing. r²SCAN then aged each by keeping whichever of over 100 local disturbances lowered it, and r²SCAN+rVV10 relaxed it to zero stress. Plain r²SCAN then relaxed its atoms once more. Each site is a random Si atom of a cell. The film only relaxes about the defect, and isn't melted or annealed with it, so an impurity that was there during growth may be bonded otherwise. Our plane-wave PAW DFT code relaxed each charge at fixed volume and spin, first in r²SCAN (500 eV) from distorted starts and from the neighbouring charges' structures, and then in HSE06 (450 eV) from the best of those, and at some sites also from the bond that two holes make in the cell with nothing added, at Γ. Spin–orbit coupling and zero-point motion are left out. Charged cells have Kumagai and Oba's correction, and vertical levels that of Gake et al., both in our own code, with the film's dielectric constants from perturbation theory in r²SCAN, at Γ in one to three of its cells. A carrier that is trapped away from the defect gets a point charge of its own, even in a neutral cell. Where such a neutral has one pair and no spin, the defect's point charge is shifted by the dipole of the ions' moves. With a distant carrier the correction is rough, and can be off by more than the error stated below.", "known_error": "In our tests, mostly on vacancies, H and main-group guests in oxides and nitrides, a site's thermodynamic level in HSE06 moved by 0.05 eV in VASP at the same structures (root mean square), by 0.2 in a cell four times as large, and by 0.2 with 60% more starts, which moved a mean of six sites by 0.1. Most hardly moved, and a few by 1 eV or more. Those starts moved HSE06's vertical levels by 0.4 eV, and formation energies in both HSE06 and r²SCAN by 0.2, apart from two sites in Si₃N₄. Where we compared them, HSE06's gaps of such cells lay from about 1.5 eV under measured ones (SiO₂ and AlN) to about 1 over (Nb₂O₅), so whether a level near an edge is in a real film's gap isn't settled.", "check_against_measurements": "In HSE06, eleven vertical levels in amorphous oxides were 0.9 eV from measured absorption, photoemission and detrapping energies (root mean square), which misses our bar of 0.6, though an absorption also has the attraction that these leave out. The error in a change was 1.2 eV, against 2.1 for predicting none. HSE06's thermodynamic levels in two silicate glasses failed against redox potentials in melts: under 80% of pairs were in order, and changes were worse than predicting none. A melt compensates each charge and these cells don't, and the errors follow the defect's charge, by about 1 eV for each unit.", "definitions": "A level is the Fermi level at which two relaxed charges are equal in energy, whatever barrier lies between them. A vertical level keeps the atoms of its first charge, and has no attraction between electron and hole. Each method's edges are its own highest filled and lowest empty levels of the same cell with nothing added. They can be tail states, and they and the film's own traps can lie on the miscoordinated atoms that a fast quench leaves. U is the level at which a charge gains an electron less that at which it loses one. It is given only at sites where every carrier is on or beside the defect, and the spin on the Fe changes in both steps with no bond between anions made or broken, so its mean needn't be the difference of the mean levels. A carrier counts as spread if under about half of it lies in a sphere of 15 atoms' volume. So small a cell can't hold a shallow, hydrogen-like state. A state with no unpaired electron is spin-restricted. Each method has its own state of each charge, which is the lowest that it found before any correction, except that one with a spread carrier has to be 0.7 eV lower to count, and one with a carrier trapped elsewhere 0.5 eV. Charges that weren't tried can be lower, as the film itself can trap further carriers. A bond is any contact within 0.45 Å of the covalent radii's sum that no third atom bridges at over 80°. But two cations, or two anions, that have two N or O neighbours in common count as bonded only if they share a filled orbital near the gap. Formation energies have the Fermi level at the method's own valence edge, and exchange atoms with bcc Fe and Si. They leave out what the glass itself gained, where undoing the defect shows a gain. If the Fe held all the change, its formal valence would be the charge plus 4. An atom's spin or share is that in its Voronoi cell. Where a state lists contacts between the film's cations, two that have an N or O neighbour in common appear only if they share a filled orbital near the gap. A real bond can be missing from that list.", "charges_tried": ["+1", "0", "−1", "−2", "−3"], "site": "3 of 6", "place_angstrom": [6.91, 3.65, 9.17], "bonds_of_the_Si_that_was_there_in_r2scan": "O at 1.61, O at 1.62, O at 1.64, O at 1.72 Å", "the_host_cells_atoms_by_number_of_bonds_in_r2scan": {"O": {"2": 35, "3": 36, "4": 1}, "Si": {"4": 18}, "Zr": {"5": 2, "6": 12, "7": 4}}, "structure_before_relaxing_made_from_the_r2scan_host": {"lattice_angstrom": [[10.848, -0.002, -0.094], [0.002, 11.508, -0.171], [-0.094, -0.176, 11.243]], "positions_angstrom": {"O1": [0.78, 3.13, 5.16], "O2": [8.02, 4.83, 6.69], "O3": [3.99, 6.51, 6.01], "O4": [7.89, 0.67, 5.81], "O5": [2.69, 11.34, 8.39], "O6": [3.62, 6.67, 0.74], "O7": [9.21, 7.22, 9.17], "O8": [5.0, 9.96, 8.96], "O9": [8.06, 8.43, 2.76], "O10": [6.27, 6.5, 0.48], "O11": [8.39, 2.78, 8.98], "O12": [2.01, 3.77, 9.98], "O13": [9.93, 1.72, 6.6], "O14": [1.41, 6.09, 8.55], "O15": [4.26, 0.64, 5.85], "O16": [6.31, 8.15, 7.55], "O17": [3.59, 4.4, 3.79], "O18": [5.92, 10.49, 6.37], "O19": [2.33, 8.51, 7.72], "O20": [8.98, 3.4, 0.19], "O21": [10.34, 4.21, 2.33], "O22": [10.35, 4.62, 9.74], "O23": [9.97, 0.84, 4.06], "O24": [1.38, 7.99, 1.55], "O25": [10.65, 4.18, 7.25], "O26": [-0.04, 9.41, 8.21], "O27": [10.43, 7.43, 3.07], "O28": [1.72, 0.41, 10.93], "O29": [10.73, 1.99, 9.95], "O30": [5.35, 2.07, 4.16], "O31": [4.7, 7.31, 9.29], "O32": [9.02, 5.8, 1.0], "O33": [6.46, 0.85, 8.43], "O34": [1.26, 10.71, 3.89], "O35": [2.81, 1.86, 3.83], "O36": [6.04, 3.16, 10.44], "O37": [8.55, 5.71, 4.28], "O38": [10.49, 9.04, 5.04], "O39": [7.59, 8.79, 5.36], "O40": [4.85, 2.76, 1.59], "O41": [5.09, 6.25, 2.82], "O42": [9.86, 6.91, 6.44], "O43": [4.05, 2.05, 8.38], "O44": [5.1, 8.67, 1.5], "O45": [7.59, 5.12, 9.41], "O46": [1.25, 6.22, -0.11], "O47": [9.02, -0.09, 9.77], "O48": [3.81, 4.74, 8.21], "O49": [2.45, 8.43, 10.49], "O50": [1.62, 5.68, 3.09], "O51": [8.16, 10.02, 7.68], "O52": [7.44, 3.96, 2.23], "O53": [3.29, 8.52, 3.32], "O54": [0.8, 0.64, 2.0], "O55": [7.84, 10.41, 0.95], "O56": [4.06, 1.56, -0.35], "O57": [8.59, 3.05, 4.76], "O58": [6.32, 4.44, 4.81], "O59": [9.15, 1.08, 1.29], "O60": [1.45, 2.14, 7.64], "O61": [3.57, 10.86, 1.86], "O62": [10.12, 10.1, 2.32], "O63": [6.59, 1.1, 0.5], "O64": [7.26, 12.07, 2.9], "O65": [7.05, 8.5, 10.0], "O66": [6.07, 3.52, 7.81], "O67": [5.33, 10.14, 3.67], "O68": [1.95, 2.95, 1.56], "O69": [1.73, 7.52, 5.07], "O70": [9.23, 8.39, 0.35], "O71": [3.9, 3.2, 6.08], "O72": [0.03, 9.95, 10.64], "Si73": [4.3, 9.6, 2.57], "Si74": [7.0, 9.33, 6.71], "Si75": [9.64, 3.15, 10.04], "Si76": [2.3, 7.48, 0.33], "Si77": [5.07, 7.05, 1.38], "Si78": [0.38, 2.84, 6.69], "Si79": [5.72, 8.52, 9.04], "Si80": [8.79, 9.31, 1.65], "Si81": [0.07, 11.42, 3.08], "Si82": [4.45, 3.42, 7.59], "Si83": [8.87, 4.24, 1.58], "Si84": [7.67, 0.48, 1.53], "Si85": [1.13, 5.06, 9.76], "Si86": [9.09, 1.59, 5.17], "Si87": [3.94, 2.0, 4.99], "Si88": [7.89, 4.5, 5.12], "Si89": [5.47, 2.21, 0.18], "Zr90": [10.52, 0.35, 11.28], "Zr91": [8.9, 7.65, 4.44], "Zr92": [1.15, 8.77, 3.56], "Zr93": [3.38, 6.45, 4.18], "Zr94": [7.85, 6.7, 10.78], "Zr95": [2.25, 1.83, 9.44], "Zr96": [9.21, 9.27, 9.5], "Zr97": [0.13, 6.18, 1.83], "Zr98": [3.42, 6.66, 7.9], "Zr99": [1.64, 3.61, 3.38], "Zr100": [9.36, 5.58, 7.84], "Zr101": [8.28, 0.62, 8.04], "Zr102": [1.72, 9.8, 9.26], "Zr103": [4.66, 0.03, 7.9], "Zr104": [5.54, 4.06, 3.07], "Zr105": [2.9, 1.21, 1.49], "Zr106": [0.54, 8.17, 6.65], "Zr107": [6.13, 11.68, 4.51], "Fe108": [6.91, 3.65, 9.17]}}, "gap_in_hse06_ev": 5.61, "gap_in_r2scan_ev": 4.39, "levels": [{"charges": "+1/0", "above_valence_edge_in_hse06_ev": 0.8, "below_conduction_edge_in_hse06_ev": 4.81, "above_valence_edge_in_r2scan_ev": -0.13, "notes_on_hse06": ["Here a carrier lies mainly on the film's atoms beyond the defect's first neighbours at charge +1, in a trap that the film has anyway or that the defect made."]}, {"charges": "0/−1", "above_valence_edge_in_hse06_ev": 0.93, "below_conduction_edge_in_hse06_ev": 4.68, "above_valence_edge_in_r2scan_ev": 0.55, "notes_on_hse06": ["Here the spin changes on the atoms beside the Fe, and hardly on the Fe itself."]}, {"charges": "−1/−2", "above_valence_edge_in_hse06_ev": 4.02, "below_conduction_edge_in_hse06_ev": 1.59, "above_valence_edge_in_r2scan_ev": 3.47}, {"charges": "−2/−3", "above_valence_edge_in_hse06_ev": 5.83, "below_conduction_edge_in_hse06_ev": -0.22, "above_valence_edge_in_r2scan_ev": 5.16, "notes_on_hse06": ["Here it lies above the conduction edge, so charge −3 is at best metastable.", "Here a carrier lies mainly on the film's atoms beyond the defect's first neighbours at charge −3, in a trap that the film has anyway or that the defect made."]}], "vertical_levels": [{"from_charge": "0", "to_charge": "−1", "above_valence_edge_in_hse06_ev": 2.55, "below_conduction_edge_in_hse06_ev": 3.06}, {"from_charge": "−1", "to_charge": "−2", "above_valence_edge_in_hse06_ev": 5.22, "below_conduction_edge_in_hse06_ev": 0.39}, {"from_charge": "−2", "to_charge": "−1", "above_valence_edge_in_hse06_ev": 2.76, "below_conduction_edge_in_hse06_ev": 2.84}], "states_in_hse06": [{"charge": "+1", "unpaired_electrons": 5, "carriers": "some trapped elsewhere in the film", "lowest_of_the_charges_tried_at_fermi_levels": "below 0.80 eV", "formation_energy_in_r2scan_ev": 5.49, "correction_included_in_hse06_ev": 0.41, "bonds_of_the_added_Fe": "O at 1.81, O at 1.81, O at 1.91, O at 2.02 Å", "new_bonds_between_anions": ["O1–O35 at 1.45 Å"], "atoms_with_most_spin": [{"atom": "Fe108", "spin": 4.24}, {"atom": "O66", "spin": 0.23, "from_the_added_atom_angstrom": 1.8, "bonds": "Si at 1.59, Fe at 1.81 Å"}, {"atom": "O36", "spin": 0.2, "from_the_added_atom_angstrom": 1.8, "bonds": "Si at 1.59, Fe at 1.81 Å"}, {"atom": "O45", "spin": 0.14, "from_the_added_atom_angstrom": 1.9, "bonds": "Fe at 1.91, Zr at 2.01, Zr at 2.17 Å"}], "trapped_pairs": [{"what": "two holes, in a new bond", "mainly_on": [{"atom": "O1", "from_the_added_atom_angstrom": 6.4, "bonds": "O at 1.45, Si at 1.75, Zr at 2.23 Å"}, {"atom": "O35", "from_the_added_atom_angstrom": 6.7, "bonds": "O at 1.45, Si at 1.73, Zr at 2.41 Å"}]}], "other_minima": [{"uncorrected_energy_over_this_in_hse06_ev": 0.45, "unpaired_electrons": 3}, {"uncorrected_energy_over_this_in_hse06_ev": 0.53, "unpaired_electrons": 5}, {"uncorrected_energy_over_this_in_hse06_ev": 0.54, "unpaired_electrons": 3}, {"uncorrected_energy_over_this_in_hse06_ev": 0.76, "unpaired_electrons": 3}, {"uncorrected_energy_over_this_in_hse06_ev": 0.79, "unpaired_electrons": 5}, {"uncorrected_energy_over_this_in_hse06_ev": 0.95, "unpaired_electrons": 3, "carriers": "on or beside the defect"}, {"uncorrected_energy_over_this_in_hse06_ev": 1.04, "unpaired_electrons": 5, "carriers": "on or beside the defect"}, {"uncorrected_energy_over_this_in_hse06_ev": 1.06, "unpaired_electrons": 3, "carriers": "on or beside the defect"}], "unpaired_electrons_tried_in_either_method": [1, 3, 5], "starts": {"HSE06": 10, "r²SCAN": 18}, "largest_force_ev_per_angstrom": 0.034, "relaxed_positions_of_atoms_that_moved_over_0.15_angstrom": {"O1": [1.13, 3.0, 5.23], "O4": [7.81, 0.86, 5.77], "O6": [3.64, 6.82, 0.77], "O8": [5.1, 10.1, 9.04], "O11": [8.76, 2.69, 8.84], "O13": [10.01, 1.64, 6.49], "O15": [4.19, 0.83, 6.11], "O16": [6.23, 8.32, 7.47], "O17": [3.44, 4.36, 3.83], "O18": [5.96, 10.72, 6.42], "O22": [10.49, 4.57, 9.63], "O25": [10.71, 4.22, 6.98], "O28": [1.72, 0.26, 10.91], "O29": [10.92, 2.0, 10.19], "O30": [4.72, 2.03, 4.11], "O31": [4.73, 7.46, 9.28], "O33": [6.54, 1.03, 8.57], "O35": [2.08, 2.02, 4.73], "O36": [5.9, 3.18, 10.56], "O37": [8.36, 5.75, 4.3], "O41": [5.06, 6.11, 2.8], "O43": [4.01, 2.17, 8.52], "O44": [5.23, 8.62, 1.76], "O45": [7.8, 5.22, 9.35], "O48": [3.95, 4.9, 8.44], "O50": [1.64, 5.72, 2.81], "O55": [7.65, 10.36, 1.21], "O57": [8.86, 3.13, 4.68], "O58": [6.4, 4.0, 4.75], "O60": [1.39, 2.09, 7.77], "O64": [7.07, 12.29, 2.95], "O65": [7.14, 8.55, 9.89], "O66": [6.0, 3.49, 7.56], "O67": [5.21, 10.28, 3.84], "O68": [2.14, 2.73, 1.77], "O69": [1.72, 7.35, 5.09], "O71": [3.66, 3.44, 6.29], "Si73": [4.32, 9.55, 2.73], "Si74": [7.0, 9.48, 6.66], "Si82": [4.42, 3.56, 7.73], "Si87": [3.69, 2.17, 5.35], "Zr97": [0.04, 6.33, 1.7], "Zr99": [1.55, 3.79, 3.19], "Zr103": [4.73, 0.18, 8.07], "Zr105": [2.86, 0.9, 1.34], "Zr107": [5.95, 11.89, 4.57]}}, {"charge": "0", "unpaired_electrons": 6, "carriers": "on or beside the defect", "lowest_of_the_charges_tried_at_fermi_levels": "above 0.80 eV and below 0.93 eV", "formation_energy_in_r2scan_ev": 5.36, "bonds_of_the_added_Fe": "O at 1.80, O at 1.87, O at 1.97, O at 1.99 Å", "atoms_with_most_spin": [{"atom": "Fe108", "spin": 4.25}, {"atom": "O66", "spin": 0.74, "from_the_added_atom_angstrom": 2.0, "bonds": "Si at 1.69, Fe at 1.97 Å"}, {"atom": "O33", "spin": 0.33, "from_the_added_atom_angstrom": 2.6, "bonds": "Zr at 1.95, Zr at 2.14 Å"}, {"atom": "O36", "spin": 0.24, "from_the_added_atom_angstrom": 1.8, "bonds": "Si at 1.60, Fe at 1.80 Å"}], "other_minima": [{"uncorrected_energy_over_this_in_hse06_ev": -0.01, "unpaired_electrons": 4, "carriers": "some trapped elsewhere in the film"}, {"uncorrected_energy_over_this_in_hse06_ev": 0.02, "unpaired_electrons": 4}, {"uncorrected_energy_over_this_in_hse06_ev": 0.18, "unpaired_electrons": 6, "carriers": "some trapped elsewhere in the film"}, {"uncorrected_energy_over_this_in_hse06_ev": 0.22, "unpaired_electrons": 4}, {"uncorrected_energy_over_this_in_hse06_ev": 2.6, "unpaired_electrons": 4, "carriers": "some trapped elsewhere in the film"}], "unpaired_electrons_tried_in_either_method": [0, 2, 4, 6], "starts": {"HSE06": 7, "r²SCAN": 18}, "largest_force_ev_per_angstrom": 0.042, "relaxed_positions_of_atoms_that_moved_over_0.15_angstrom": {"O8": [5.14, 10.07, 8.93], "O11": [8.66, 2.71, 8.91], "O12": [2.16, 3.75, 10.03], "O14": [1.63, 5.98, 8.57], "O29": [10.89, 2.01, 10.15], "O33": [6.48, 1.1, 8.35], "O36": [5.86, 3.19, 10.56], "O39": [7.67, 8.94, 5.32], "O40": [4.79, 2.65, 1.71], "O45": [7.76, 5.24, 9.4], "O48": [4.17, 4.76, 8.16], "O55": [7.71, 10.39, 1.06], "O60": [1.36, 2.19, 7.75], "O66": [6.06, 3.12, 7.44], "O71": [3.66, 3.16, 6.07]}}, {"charge": "−1", "unpaired_electrons": 5, "carriers": "on or beside the defect", "lowest_of_the_charges_tried_at_fermi_levels": "above 0.93 eV and below 4.02 eV", "formation_energy_in_r2scan_ev": 5.91, "correction_included_in_hse06_ev": 0.09, "bonds_of_the_added_Fe": "O at 1.82, O at 1.82, O at 1.90, O at 2.01 Å", "atoms_with_most_spin": [{"atom": "Fe108", "spin": 4.24}, {"atom": "O66", "spin": 0.23, "from_the_added_atom_angstrom": 1.8, "bonds": "Si at 1.60, Fe at 1.82 Å"}, {"atom": "O36", "spin": 0.2, "from_the_added_atom_angstrom": 1.8, "bonds": "Si at 1.59, Fe at 1.82 Å"}, {"atom": "O45", "spin": 0.14, "from_the_added_atom_angstrom": 1.9, "bonds": "Fe at 1.90, Zr at 2.01, Zr at 2.21 Å"}], "unpaired_electrons_tried_in_either_method": [1, 3, 5], "starts": {"HSE06": 2, "r²SCAN": 24}, "largest_force_ev_per_angstrom": 0.03, "relaxed_positions_of_atoms_that_moved_over_0.15_angstrom": {"O7": [9.36, 7.28, 9.18], "O11": [8.6, 2.7, 8.9], "O29": [10.83, 1.99, 10.11], "O36": [5.86, 3.21, 10.56], "O40": [4.78, 2.66, 1.7], "O45": [7.77, 5.26, 9.36], "O55": [7.69, 10.4, 1.07], "O66": [5.96, 3.43, 7.5], "O71": [3.64, 3.16, 6.07]}}, {"charge": "−2", "unpaired_electrons": 4, "carriers": "on or beside the defect", "lowest_of_the_charges_tried_at_fermi_levels": "above 4.02 eV", "formation_energy_in_r2scan_ev": 9.37, "correction_included_in_hse06_ev": 0.51, "bonds_of_the_added_Fe": "O at 1.90, O at 1.94, O at 2.04, O at 2.21 Å", "atoms_with_most_spin": [{"atom": "Fe108", "spin": 3.69}], "unpaired_electrons_tried_in_either_method": [0, 2, 4], "starts": {"HSE06": 2, "r²SCAN": 18}, "largest_force_ev_per_angstrom": 0.011, "relaxed_positions_of_atoms_that_moved_over_0.15_angstrom": {"O7": [9.42, 7.31, 9.17], "O11": [8.66, 2.68, 8.87], "O12": [2.15, 3.75, 10.08], "O14": [1.59, 5.98, 8.6], "O25": [10.62, 4.28, 7.13], "O29": [10.87, 2.01, 10.14], "O33": [6.42, 0.73, 8.63], "O36": [5.84, 3.28, 10.68], "O39": [7.67, 8.93, 5.3], "O40": [4.75, 2.6, 1.74], "O45": [7.84, 5.32, 9.38], "O48": [4.02, 4.68, 8.13], "O55": [7.66, 10.4, 1.13], "O60": [1.36, 2.24, 7.76], "O65": [7.1, 8.53, 9.86], "O66": [6.02, 3.13, 7.29], "O71": [3.59, 3.13, 6.05], "Si82": [4.45, 3.3, 7.43], "Zr101": [8.22, 0.77, 8.12], "Fe108": [6.69, 3.67, 9.02]}}, {"charge": "−3", "unpaired_electrons": 3, "carriers": "some trapped elsewhere in the film", "formation_energy_in_r2scan_ev": 14.53, "correction_included_in_hse06_ev": 1.27, "bonds_of_the_added_Fe": "O at 1.90, O at 1.95, O at 2.03, O at 2.20 Å", "atoms_with_most_spin": [{"atom": "Fe108", "spin": 3.69}, {"atom": "Zr96", "spin": -0.43, "from_the_added_atom_angstrom": 6.3, "bonds": "O at 2.09, O at 2.12, O at 2.16, O at 2.23, O at 2.25, O at 2.36, O at 2.40 Å"}, {"atom": "Zr90", "spin": -0.21, "from_the_added_atom_angstrom": 5.6, "bonds": "O at 2.03, O at 2.05, O at 2.10, O at 2.11, O at 2.14, O at 2.17 Å"}], "other_minima": [{"uncorrected_energy_over_this_in_hse06_ev": 0.01, "unpaired_electrons": 5}, {"uncorrected_energy_over_this_in_hse06_ev": 0.52, "unpaired_electrons": 3}], "unpaired_electrons_tried_in_either_method": [1, 3, 5], "starts": {"HSE06": 3, "r²SCAN": 18}, "largest_force_ev_per_angstrom": 0.027, "relaxed_positions_of_atoms_that_moved_over_0.15_angstrom": {"O7": [9.43, 7.28, 9.22], "O11": [8.69, 2.69, 8.87], "O12": [2.18, 3.73, 10.07], "O14": [1.61, 5.95, 8.61], "O22": [10.49, 4.53, 9.72], "O25": [10.62, 4.3, 7.13], "O26": [0.09, 9.51, 8.1], "O29": [10.9, 2.0, 10.19], "O31": [4.81, 7.26, 9.19], "O33": [6.43, 0.71, 8.65], "O36": [5.86, 3.25, 10.66], "O39": [7.65, 8.91, 5.31], "O40": [4.76, 2.62, 1.73], "O45": [7.82, 5.31, 9.38], "O47": [9.25, 0.02, 9.56], "O48": [4.08, 4.67, 8.13], "O55": [7.61, 10.37, 1.18], "O59": [9.08, 0.95, 1.22], "O60": [1.34, 2.24, 7.76], "O64": [7.24, 12.23, 2.96], "O66": [6.03, 3.09, 7.28], "O71": [3.59, 3.14, 6.06], "O72": [0.21, 9.85, 10.53], "Si82": [4.47, 3.29, 7.44], "Si85": [1.25, 4.98, 9.83], "Zr90": [10.5, 0.21, 11.24], "Zr101": [8.23, 0.79, 8.06], "Fe108": [6.71, 3.65, 9.02]}}]}